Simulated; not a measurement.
{"formula": "Y4GaCBi", "space_group": "Cmcm", "property": "orbital make-up of the electronic states", "method": {"name": "r²SCAN, with Löwdin's projections of the states", "program": "our DFT code", "known_error": "In our tests on 61 crystals, our DFT code and VASP agreed within 0.05 eV on a centre and 1 point on a share nine times in ten, but another choice of orbitals often changes a share by 10 to 60% of itself, and typically moves a centre by 0.1 eV, or by 0.3 for an early metal's d and 0.7 for a metal's p."}, "notes": ["Our DFT code projects the states on free atoms' orbitals, made orthogonal by Löwdin's method, and our own script averages over energy, so counts and shares are approximate.", "A shell's centre is the mean energy of the middle 80% of its filled states, over all its element's atoms, and its marks are the means around their 10% and 90% points. Its count includes its share of the bonds, so a formally empty shell has one too.", "Energies are from the Fermi level, and states are counted down to −17 eV. A shell may have gaps between its marks, so its centre is a mean and needn't be a level. Weight in a distant band can pull a mark far out, and the centre too.", "Densities of states are of both spins, and are converged to about 5%, except beside narrow peaks and in dips. Those at the Fermi level are averaged over about 0.1 eV, so beside a steep edge they take in its tail.", "The rest of the states lies in shells that aren't named, such as most elements' outer s, or in no orbital, as between the atoms. Most metals' empty p shells aren't projected on, so their neighbours' counts and shares take in part of that weight.", "The d shell of Y is wide enough to take in part of the neighbours' states, so its weight in the filled states and at the Fermi level can be too high.", "These states are calculated without spin–orbit coupling, which would split Bi 6p."], "structure": {"cell": {"a": 6.749, "b": 15.71, "c": 6.756}, "sites": [["Y", "4c", 0, 0.082, 0.25], ["Y", "4c", 0, 0.406, 0.25], ["Y", "8d", 0.25, 0.25, 0], ["Ga", "4c", 0, 0.8841, 0.25], ["C", "4c", 0, 0.2502, 0.25], ["Bi", "4c", 0, 0.606, 0.25]], "relaxed_in": "r²SCAN", "starting_structure": "a calculated one from the Alexandria database"}, "values": {"filled_shells": {"Y 4d": {"electrons_per_atom": 1.9, "centre_eV": null, "lower_mark_eV": null, "upper_mark_eV": -0.8}, "Ga 4s": {"electrons_per_atom": 1.3, "centre_eV": -6.02, "lower_mark_eV": -6.3, "upper_mark_eV": -4.5}, "Ga 4p": {"electrons_per_atom": 2.7, "centre_eV": -1.25, "lower_mark_eV": -3.0, "upper_mark_eV": -0.6}, "C 2p": {"electrons_per_atom": 3.3, "centre_eV": -2.51, "lower_mark_eV": -3.9, "upper_mark_eV": -1.4}, "Bi 6s": {"electrons_per_atom": 1.6, "centre_eV": -11.52, "lower_mark_eV": -11.7, "upper_mark_eV": -10.9}, "Bi 6p": {"electrons_per_atom": 3.8, "centre_eV": -3.07, "lower_mark_eV": -4.0, "upper_mark_eV": -2.0}}, "states_at_the_fermi_level_per_eV_per_atom": 0.12, "mean_states_per_eV_per_atom_in_ranges_from_the_fermi_level": {"−1.5 to 0 eV": 0.56, "−0.3 to 0 eV": 0.084, "0 to 0.3 eV": 0.33, "0 to 1.5 eV": 0.64}, "shares_at_the_fermi_level_percent": {"Y 4d": 74, "Ga 4p": 15, "C 2p": 2, "Bi 6p": 2, "Ga 4s": 1, "Bi 6s": 1, "the rest": 6}, "states_at_the_fermi_level_per_eV_per_atom_of_its_element": {"Y 4d": 0.15, "Ga 4s": 0.006, "Ga 4p": 0.12, "C 2p": 0.019, "Bi 6s": 0.004, "Bi 6p": 0.016}}, "ground_state": {"method": "r²SCAN", "program": "our DFT code", "energy_above_hull_meV_per_atom": 27, "magnetic_order": "none"}, "notes_on_the_results": {"notes": ["Part of Y 4d lies far down, among the s bands, which pull its lower mark down to −7.3 eV, and can pull its centre too, which comes out at −2.43 eV, so neither is given as a value.", "Within 1.5 eV of the Fermi level the density of states, per eV and atom and averaged over about 0.1 eV, is highest (1.18) at −1.25 eV. It stays above half of that from −1.63 to −1.02 eV, which reaches beyond those 1.5 eV. Within 1.5 eV of the Fermi level it is lowest (0.076) at −0.10 eV."]}, "run_times": {"this_property": ["Our DFT code, r²SCAN single point with density of states (14 atoms, 6×6×6 k-mesh, 1,210-point k-mesh for the density of states): 46 s on 16 vCPUs (AMD EPYC)."]}}